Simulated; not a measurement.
{"formula": "HfZr2NiIr2Ga3", "space_group": "Amm2", "property": "surface energy and work function", "of": {"face": "(1 3 1)", "terminations": ["NiGa, with ZrGa2 at 0.54 Å beneath it as cut", "2 Ir, with HfZr at 0.26 Å beneath it as cut"]}, "method": {"name": "r²SCAN on a slab", "program": "dft", "known_error": "In our r²SCAN tests, work functions were 0.2 eV too low on average and up to 0.7 (37 faces of 16 crystals), and five elements' mean surface energies within 21% of measurement; compounds' are untested."}, "notes": ["The slab has no spin, so any moment that Ni would take up at the face is left out.", "The surface stress is rough: in our test on one face of a metal, it went from 0.8 to 1.9 N/m with the mesh and the thickness.", "The slab's two sides differ, so its energy and stress are their means, and any pair of numbers is in the order of the terminations.", "The slab is bare and stoichiometric. A learned potential (PET-OMat) chose its cut and starting positions, from which r²SCAN relaxed it, with its middle held. A reconstruction may have been missed, and no other thickness was tried.", "The values leave out spin–orbit coupling."], "values": {"mean_surface_energy_J_per_m2": 1.77, "work_function_eV": [4.31, 4.24], "mean_tensile_surface_stress_averaged_over_directions_N_per_m": 2.2, "outer_atoms_move_out_from_slab_middle_A": [{"Ni": -0.39, "Ga": -0.12}, {"Ir": -0.11}]}, "structure": {"cell": {"a": 3.265, "b": 12.52, "c": 7.257}, "sites": [["Hf", "2a", 0, 0, 0], ["Zr", "4d", 0, 0.1955, 0.4146], ["Ni", "2a", 0, 0, 0.611], ["Ir", "4e", 0.5, 0.1654, 0.1093], ["Ga", "2b", 0.5, 0, 0.3497], ["Ga", "4e", 0.5, 0.1301, 0.741]], "relaxed_in": "r²SCAN", "starting_structure": "a calculated one from the Open Quantum Materials Database", "slab": {"atoms": 45, "thickness_A": 12.1, "surface_cell": {"a": 7.94, "b": 7.96, "gamma": 104.4}}}, "ground_state": {"method": "r²SCAN", "program": "dft", "energy_above_hull_meV_per_atom": 1, "magnetic_order": "none"}, "notes_on_the_results": {"notes": ["The cut breaks 9.8 Zr–Ga (2.98 to 3.00 Å), 6.5 Zr–Ir (2.77 to 2.78 Å), 4.9 Hf–Ga (2.98 to 3.02 Å), 4.9 Ni–Ga (2.49 to 2.50 Å), 3.3 Hf–Ir (2.75 Å), 3.3 Ir–Ga (2.71 to 2.73 Å), 3.3 Ir–Ir (3.26 Å), 3.3 Zr–Zr (3.26 Å), 1.6 Hf–Hf (3.26 Å) and 1.6 Zr–Ni (2.83 Å) bonds per nm², for the two new faces together."]}, "run_times": {"this_property": ["The learned potential PET-OMat, first guess at the structure, which DFT may not use (9 atoms): 11 s on 4 vCPUs (AMD EPYC).", "The learned potential PET-OMat, screening and relaxations of candidate slabs, 3 runs (at most 112 atoms): from 41 s (1 face) to 3.1 min (12 faces) on 16 vCPUs (Intel Xeon), summing to 4.7 min.", "r²SCAN relaxation in a fixed cell, 4 runs (cell with vacuum): from 43 s (18 atoms, 60 k-points, 5 steps) to 3.9 min (45 atoms, 25 k-points, 7 steps) on 16 vCPUs (Intel Xeon), summing to 7.9 min.", "r²SCAN single point, 8 runs: from 21 s (9 atoms, 1,496 k-points) to 2.3 min (45 atoms, 49 k-points, cell with vacuum) on 16 vCPUs, summing to 10 min.", "Together these used 6.0 vCPU-hours.", "These runs were for 4 cuts of its faces together."]}}